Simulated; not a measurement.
{"formula": "MgTa2O6", "space_group": "P321", "property": "Pockels effect", "method": {"name": "r²SCAN perturbation theory for χ⁽²⁾, the Raman tensors, the Born charges and the vibrations at Γ, in a clamped cell at 0 K and at low optical frequency", "program": "The DFT code, with our own scripts for combining those by Veithen, Gonze and Ghosez's formula", "known_error": "In our tests on ten bulk crystals with gaps over 1.5 eV in r²SCAN, a main entry was typically 16% from the measured one and 0.6 to 1.3 times it, but three or four times off against films of AlN and GaN, and other entries were rougher."}, "notes": ["r is in Voigt's notation, with x along a and z along c. Symmetry gives the entries that aren't listed, and all change sign in the inverted crystal.", "Each largest value is over all polarisations of the light and directions of the field. The field's sense, which isn't given, is the one that makes r positive, and its parts' signs follow that.", "A field E changes the refractive index n by −n³rE/2.", "The values leave out spin–orbit coupling.", "The remaining notes are on the crystal's structure and ground state.", "In a wide-gap oxide of Ti, V, Nb, Ta, Mo or W, the gap in r²SCAN is typically 0 to 15% below the measured edge of absorption, by our tests."], "structure": {"cell": {"a": 8.681, "c": 4.549}, "sites": [["Mg", "1a", 0, 0, 0], ["Mg", "2d", "1/3", "2/3", 0.4937], ["Ta", "3e", 0.636, 0, 0], ["Ta", "3f", 0.301, 0, 0.5], ["O", "6g", 0.1017, 0.5414, 0.7379], ["O", "6g", 0.1095, 0.8793, 0.7647], ["O", "6g", 0.2109, 0.779, 0.2584]], "relaxed_in": "r²SCAN", "starting_structure": "a calculated one from the Alexandria database"}, "values": {"largest_r_pm_per_V": 1.3, "largest_n3r_pm_per_V": 13.5, "largest_n3r_over_the_permittivity_along_the_field_pm_per_V": 0.62, "of_the_largest_r": {"light_polarised": "at θ = 58° from z and φ = 30° from x", "field": "along b", "electrons_part_pm_per_V": 0.06, "ions_part_pm_per_V": 1.24, "clamped_permittivity_along_the_field": 21.7, "vibrations_that_give_most": [{"frequency_cm-1": 283, "part_pm_per_V": 0.95, "kinetic_energy": "84% on O and 12% on Ta"}]}, "r_pm_per_V": {"r41": 0.81, "r11": 0.8}, "electrons_parts_pm_per_V": {"r41": 0.0, "r11": 0.08}, "ions_parts_pm_per_V": {"r41": 0.81, "r11": 0.72}, "refractive_indices_for_light_polarised": {"across c": 2.147, "along c": 2.272}}, "measured": ["Measured on MgTa2O6 (P42/mnm): refractive index 2.07 (in the basal plane, direct focusing in a polarizing microscope).", "Measured on MgTa2O6 (P42/mnm): refractive index 2.18 (along c, direct focusing in a polarizing microscope)."], "ground_state": {"method": "r²SCAN", "program": "dft", "energy_above_hull_meV_per_atom": 20, "magnetic_order": "none"}, "notes_on_the_results": {"notes": ["The electrons' response keeps r²SCAN's own gap, which is about 4.1 eV on its k-mesh, though a mesh can miss the band edges. The cell is clamped, as above its acoustic resonances, so the part that a piezoelectric strain adds is left out.", "The product n³r is largest for about the same light and field as r.", "The ratio of n³r to the clamped permittivity along the field is largest for about the same light and field as r.", "The remaining notes are on the crystal's structure and ground state.", "The crystal lies 20 meV per atom above another structure of this formula, one built by analogy with a form of CdTa₂O₆, in space group Pbcn.", "Another structure of this formula, a measured one (COD 2002433) in space group P4_2/mnm, lies 14 meV per atom below the crystal."]}, "run_times": {"this_property": ["r²SCAN DFPT Raman tensors and χ⁽²⁾ with their ground state (27 atoms, 16 k-points, 45-point k-mesh for the density and further k-points of its own for the field's response): 1.8 min on 16 vCPUs (AMD EPYC).", "r²SCAN DFPT Γ-point phonons, permittivity and Born charges with their ground state (27 atoms, 36 k-points, further k-points of its own for the field's response): 73 s on 16 vCPUs (AMD EPYC).", "Together these used 49 vCPU-minutes."]}}